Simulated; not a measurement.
{"formula": "Cs2GeSe4", "space_group": "C2/m", "property": "spin–orbit splittings at the band edges", "method": {"name": "r²SCAN with spin–orbit coupling", "program": "dft", "known_error": "In our tests on 11 semiconductors with no atom heavier than tellurium, r²SCAN's split-off energies were typically 5% under the measured ones (in Carrier and Wei, arXiv:cond-mat/0403409), while its gaps are usually too narrow, and its spin splittings have had only one test against measurement (Sakano et al., arXiv:1205.3005)."}, "notes": ["The bands, and so the gap, were made self-consistent with spin–orbit coupling, with no atom moved.", "The crystal has an inversion, which with time reversal keeps every level twofold, so no band's spins are split.", "Coordinates of k are in the reciprocal axes of the conventional cell.", "The remaining notes are on the crystal's structure and ground state.", "The gap in r²SCAN+rVV10 is typically 20 to 30% too narrow, by our tests."], "caution": "The crystal's structure or ground state is in some doubt; see the notes after the results.", "structure": {"cell": {"a": 15.293, "b": 7.615, "c": 10.082, "beta": 121.8}, "sites": [["Cs", "4i", 0.0897, 0, 0.3555], ["Cs", "4i", 0.3407, 0, 0.2157], ["Ge", "4i", 0.3415, 0, 0.7966], ["Se", "4i", 0.182, 0, 0.7689], ["Se", "4i", 0.3736, 0, 0.5995], ["Se", "8j", 0.0863, 0.2489, 0.0319]], "relaxed_in": "r²SCAN+rVV10", "starting_structure": "a calculated one from the Materials Project"}, "values": {"r²SCAN_gap_without_the_coupling_eV": 2.04, "r²SCAN_gap_with_the_coupling_eV": 2.0, "valence_top_at": "zone-boundary point k = (1, 0, 0)", "conduction_bottom_at": "near k = (0.17, 0, 0)", "valence_spin_splitting_meV": 0, "valence_spin_splitting_coefficient_α_eV_Å": 0, "conduction_spin_splitting_meV": 0, "conduction_spin_splitting_coefficient_α_eV_Å": 0}, "ground_state": {"method": "r²SCAN+rVV10", "program": "dft", "energy_above_hull_meV_per_atom": 0, "magnetic_order": "none"}, "notes_on_the_results": {"notes": ["Without the coupling, neither edge is a threefold level that lies clear of the other bands, so no split-off energy is given.", "The remaining notes are on the crystal's structure and ground state.", "Learned potentials relaxed some other structures of this formula and put them higher, and DFT didn't calculate them, so one may still be lower."]}, "run_times": {"this_property": ["r²SCAN single point (14 atoms, 24 k-points): 13 s on 4 vCPUs (AMD EPYC).", "r²SCAN single point (14 atoms, 96 k-points): 8 s on 16 vCPUs (AMD EPYC).", "r²SCAN single point with band energies, 3 runs (14 atoms, 24 k-points): from 12 s (bands at 40 k-points) to 14 s (bands at 60 k-points) on 16 vCPUs (AMD EPYC), summing to 39 s.", "r²SCAN single point with band energies (14 atoms, 24 k-points, bands at 10 k-points): 17 s on 4 vCPUs (AMD EPYC).", "r²SCAN+SOC single point with band energies (14 atoms, 24 k-points, with a search for the band edges over many further k-points): 36 s on 16 vCPUs (AMD EPYC).", "Together these used 24 vCPU-minutes."]}}